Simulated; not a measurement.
{"formula": "YCoRu", "space_group": "Imma", "property": "Mössbauer parameters", "of": {"nucleus": "99Ru"}, "method": {"name": "r²SCAN", "program": "dft", "known_error": "In our tests its isomer shifts missed 11 measured ones by 0.06 mm/s on average, of a range of 1.9."}, "notes": ["The parameters are for atoms at rest. Velocities are for the γ ray of 89.4 keV. The coupling is eQVzz, for the excited level's tabulated quadrupole moment Q of +231 mb (Stone, IAEA, INDC(NDS)-0833, 2021).", "The hyperfine field rests on the calculated magnetic order, leaves out its orbital and dipolar parts, which can be as large, and isn't given as a value. In our tests on two oxides, with parallel spins, it was 0.9 and 2.9 times the measured one.", "The isomer shift is against Ru metal, from the density at the nucleus by a straight line that is fitted to the measured shifts of 11 sites. Four of those are complex ions, which we calculated in salts of our own choice. We haven't compared this nucleus's calculated couplings with measured ones.", "The gradients are those of the magnetic state, whose order, uneven filling of the orbitals or slight distortion can give a site a gradient or an asymmetry that the structure's symmetry forbids.", "The remaining notes are on the crystal's structure and ground state.", "r²SCAN puts the magnetic metals Cr, Fe and Co too low in energy beside many of their compounds, so one that has been made can seem unstable, most of all where that element is among its competing phases.", "r²SCAN can give a metal moments that are too large, or that the real one lacks, and can choose the wrong order."], "values": {"sites": {"Ru": {"isomer_shift_mm_per_s": 0.16, "quadrupole_coupling_mm_per_s": -0.2, "Vzz_1e21_V_per_m2": -2.65, "asymmetry": 0.13, "Vzz_axis": "at 37° to its shortest bond (to Co)", "contact_hyperfine_field_T": null}}}, "structure": {"cell": {"a": 5.237, "b": 5.36, "c": 7.167}, "sites": [["Y", "4e", 0, 0.25, 0.6209], ["Co", "4a", 0, 0, 0], ["Ru", "4c", 0.25, 0.25, 0.25]], "relaxed_in": "r²SCAN", "starting_structure": "a calculated one from the Alexandria database"}, "ground_state": {"method": "r²SCAN", "program": "dft", "energy_above_hull_meV_per_atom": 7, "magnetic_order": "antiferromagnetic"}, "notes_on_the_results": {"notes": ["At Ru the calculation gives a contact hyperfine field of zero.", "By Löwdin's projections, Ru's d orbitals hold 7.43 electrons, and dxy + dx²−y² − (dxz + dyz)/2 − dz² is +0.25, with z along the axis of Vzz. These counts move charge from anions to cations, so they compare only between sites with like neighbours, and to about 0.03 electron. A positive imbalance makes Vzz more positive, but uneven p orbitals, which aren't counted, often outweigh it."]}, "run_times": {"this_property": ["r²SCAN single point with electric field gradients, 2 runs (6 atoms, spin-polarised): 70 s (12×12×12 k-mesh) and 3.0 min (16×16×16 k-mesh) on 16 vCPUs (AMD EPYC).", "r²SCAN single point (6 atoms, 10×10×10 k-mesh, spin-polarised): 56 s on 16 vCPUs (AMD EPYC).", "Together these used 81 vCPU-minutes."]}}